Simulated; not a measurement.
{"formula": "Ba2Pt3O8", "space_group": "C2/m", "property": "effective masses", "method": {"name": "r²SCAN without spin–orbit coupling or phonons, as the bare bands' conductivity masses, averaged over each edge's carriers at 300 K", "program": "The DFT code and BoltzTraP2 26.3.1"}, "notes": ["A carrier's mass is the harmonic mean over directions.", "The distance to the next band is the least at one k-point, among the states within 0.1 eV of the edge.", "Spin–orbit coupling on its heavy atoms can change the masses markedly.", "Coordinates of k are in the reciprocal axes of the conventional cell.", "The remaining notes are on the crystal's structure and ground state.", "In our tests on compounds of Rh, Ir, Pd, Pt or Au with oxygen or a halogen, the gap in r²SCAN was typically 30 to 50% narrower than HSE06's, which may itself be too wide."], "caution": "Some of these results are doubtful; see the notes after them.", "values": {"electron_mass_mₑ": 3.6, "electron_masses_by_direction_mₑ": {"along b": 2.2, "at 5° from c": 4.0, "at 5° from the normal to the bc plane": 8.3}, "electron_density_of_states_mass_mₑ": 6.4, "effective_density_of_conduction_states_at_300_K_per_cm3": 4e+20, "conduction_bottom_at": "near k = (0, 0.37, 0.5)", "distance_to_the_next_conduction_band_eV": 0.29, "hole_mass_mₑ": 2.3, "hole_masses_by_direction_mₑ": {"at 13° from a": 1.3, "along b": 3.6, "at 13° from the normal to the ab plane": 4.0}, "hole_density_of_states_mass_mₑ": 2.9, "effective_density_of_valence_states_at_300_K_per_cm3": 1.3e+20, "valence_top_at": "zone-boundary point k = (0, 0, 0.5)", "distance_to_the_next_valence_band_eV": 0.49}, "structure": {"cell": {"a": 12.284, "b": 6.353, "c": 5.442, "beta": 109.95}, "sites": [["Ba", "4i", 0.2812, 0, 0.8282], ["Pt", "2a", 0, 0, 0], ["Pt", "4h", 0, 0.2519, 0.5], ["O", "4i", 0.0845, 0, 0.3973], ["O", "4i", 0.4086, 0, 0.5499], ["O", "8j", 0.0927, 0.2213, 0.8863]], "relaxed_in": "r²SCAN", "starting_structure": "a calculated one from the Alexandria database"}, "ground_state": {"method": "r²SCAN", "program": "dft", "energy_above_hull_meV_per_atom": 36, "magnetic_order": "none"}, "notes_on_the_results": {"notes": ["The gap of these bands, 1.15 eV, is well under HSE06's with spin–orbit coupling, 2.56, so their edges may be other states than the real ones, or have other shapes.", "The remaining notes are on the crystal's structure and ground state.", "Learned potentials relaxed some other structures of this formula and put them higher, and DFT didn't calculate them, so one may still be lower."], "on_the_method": {"known_error": "We have no test on bands as narrow as its electrons', whose masses depend strongly on the functional, and whose real carriers often hop as small polarons."}}, "run_times": {"this_property": ["r²SCAN single point with band energies, 5 runs (13 atoms, 48 k-points): from 8 s (bands at 80 k-points) to 23 s (bands at 292 k-points) on 16 vCPUs (AMD EPYC), summing to 78 s.", "r²SCAN single point with band energies (13 atoms, 48 k-points, bands at 1 k-point): 8 s on 4 vCPUs (AMD EPYC).", "BoltzTraP2, band interpolation and Boltzmann transport (13 atoms, 5 bands, 546 irreducible k-points): 12 s on 4 vCPUs (Intel Xeon).", "Together these used 22 vCPU-minutes."]}}